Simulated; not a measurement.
{"formula": "Sr5W2N7", "space_group": "P-1", "property": "refractive index and optical absorption", "method": {"name": "r²SCAN by independent particles, moved to HSE06's gap, without excitons, local fields, phonons or spin–orbit coupling", "program": "dft", "known_error": "In our tests on 54 crystals with direct gaps over 1.2 eV, it missed the refractive index measured below the gap by 3% on average, while Abbe numbers were about a quarter too high, and absorption near the edge was often only half the measured."}, "notes": ["If p, d or f levels of W form a band edge, spin–orbit coupling mixes them, which can brighten a weak or forbidden transition, though not one that parity forbids, and can shrink the spread between polarisations.", "The onsets share the error of HSE06's gap. In our tests on 150 semiconductors to which it gave 1 to 4 eV, HSE06 missed the measured gap by 0.3 eV on average, and was up to about 1 eV too narrow in ionic ones.", "Coordinates of k are in the reciprocal axes of the conventional cell.", "The remaining notes are on the crystal's structure and ground state.", "The gap in r²SCAN is typically 20 to 30% too narrow, by our tests."], "values": {"refractive_index_at_long_wavelengths": 2.33, "electronic_permittivity": 5.42, "refractive_index_at_589_nm": 2.51, "refractive_index_at_589_nm_by_polarisation": {"at 25° from a": 2.42, "at 8° from c": 2.44, "at 30° from b": 2.67}, "birefringence_at_long_wavelengths": 0.156, "birefringence_at_589_nm": 0.247, "abbe_number": null, "onset_of_direct_absorption_at_1_per_μm_eV": 2.25, "onset_above_band_gap_eV": 0.11, "onset_of_direct_absorption_at_10_per_μm_eV": 3.65, "direct_absorption_at_589_nm_per_μm": 0, "efficiency_of_an_ideal_solar_cell_0.5_μm_thick_by_direct_absorption_percent": 15.9}, "structure": {"cell": {"a": 6.466, "b": 9.338, "c": 9.346, "alpha": 64.42, "beta": 83.8, "gamma": 89.22}, "sites": [["Sr", "2i", 0.0968, 0.2074, 0.4243], ["Sr", "2i", 0.2041, 0.4153, 0.6487], ["Sr", "2i", 0.239, 0.0125, 0.0539], ["Sr", "2i", 0.345, 0.5926, 0.178], ["Sr", "2i", 0.401, 0.8471, 0.74], ["W", "2i", 0.0794, 0.3533, 0.026], ["W", "2i", 0.3787, 0.7848, 0.416], ["N", "2i", 0.0239, 0.5483, 0.8274], ["N", "2i", 0.088, 0.8115, 0.9601], ["N", "2i", 0.1488, 0.6731, 0.401], ["N", "2i", 0.2688, 0.9478, 0.4618], ["N", "2i", 0.3503, 0.2944, 0.043], ["N", "2i", 0.4542, 0.1337, 0.7806], ["N", "2i", 0.466, 0.3476, 0.4197]], "relaxed_in": "r²SCAN", "starting_structure": "a guess, made by putting other elements into another crystal's structure, and relaxing or resizing it with learned potentials"}, "ground_state": {"method": "r²SCAN", "program": "dft", "energy_above_hull_meV_per_atom": 0, "magnetic_order": "none"}, "notes_on_the_results": {"notes": ["Every transition is moved up by 0.53 eV, which makes the least direct gap 2.17 eV, as in HSE06. The band gap in HSE06 is 2.14 eV, and without phonons nothing is absorbed between the two.", "The transition across r²SCAN's least direct gap, at the zone-boundary point k = (0.5, −0.5, 0), is weak: its Kane energy 2|p|²/m is 0.05 eV, as a mean over polarisations. The first transition at that point whose mean Kane energy is 1 eV or more lies 1.78 eV higher.", "Some polarisation reaches 1 per μm at 2.20 eV, and each has done so by 2.56 eV. But they don't all reach it at once until 2.81 eV.", "Up to 9 eV, the mean ε₂, smoothed, has peaks of 1.1 at 3.1 eV, 5.1 at 4.6 eV and 6.1 at 7.0 eV.", "The mean index rises by 0.0960 from 656 to 486 nm, for an Abbe number of 15.7, which doesn't count, since the crystal absorbs at or near those wavelengths.", "Sunlight (AM1.5G) offers 11.6 mA/cm² above the band gap of 2.14 eV, of which a film 500 nm thick on a mirror, with no reflection at its front, absorbs 9.4. With only the radiative loss of a perfect absorber with that gap, a film's efficiency would be 15.9%."]}, "run_times": {"this_property": ["HSE06 single point with band energies (28 atoms, 24 k-points, bands at 4 k-points): 41 s on 32 vCPUs (AMD EPYC).", "r²SCAN single point with independent-particle optics, 2 runs (28 atoms, 45 k-points): 27 s (1 k-point for the optics, 113 empty bands) and 14 min (170 empty bands) on 16 vCPUs (AMD EPYC).", "Together these used 4.1 vCPU-hours."]}}